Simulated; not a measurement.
{"formula": "Sr2YAgS4", "space_group": "P2/m", "property": "orbital make-up of the electronic states", "method": {"name": "r²SCAN, with Löwdin's projections of the states", "program": "our DFT code", "known_error": "In our tests on 61 crystals, our DFT code and VASP agreed within 0.05 eV on a centre and 1 point on a share nine times in ten, but another choice of orbitals often changes a share by 10 to 60% of itself, and typically moves a centre by 0.1 eV, or by 0.3 for an early metal's d and 0.7 for a metal's p."}, "notes": ["Our DFT code projects the states on free atoms' orbitals, made orthogonal by Löwdin's method, and our own script averages over energy, so counts and shares are approximate.", "A shell's centre is the mean energy of the middle 80% of its filled states, over all its element's atoms, and its marks are the means around their 10% and 90% points. Its count includes its share of the bonds, so a formally empty shell has one too.", "Energies are from the valence-band top, and states are counted down to −12 eV, or −17 for Y 4d and S 3p. A shell may have gaps between its marks, so its centre is a mean and needn't be a level. Weight in a distant band can pull a mark far out, and the centre too.", "The shares of the highest filled and the lowest empty state are means over any states that are degenerate with them. Those within 0.3 eV can differ, since a flatter band nearby can outweigh that state.", "The rest of the states lies in shells that aren't named, such as most elements' outer s, or in no orbital, as between the atoms. Most metals' empty p shells aren't projected on, so their neighbours' counts and shares take in part of that weight.", "The empty d shell of Sr is projected on for the shares, and not for the counts.", "The d shells of Sr and Y are wide enough to take in part of the neighbours' states, so their weight in the filled states can be too high.", "The remaining notes are on the crystal's structure and ground state.", "r²SCAN puts Cu's and Ag's filled d levels too high, so such a compound's gap is typically 0.6 to 1.1 eV too narrow, and can close."], "values": {"filled_shells": {"Ag 4d": {"electrons_per_atom": 9.9, "centre_eV": -2.61, "lower_mark_eV": -3.5, "upper_mark_eV": -0.9}, "Y 4d": {"electrons_per_atom": 1.7, "centre_eV": null, "lower_mark_eV": null, "upper_mark_eV": -1.8}, "S 3p": {"electrons_per_atom": 5.2, "centre_eV": -2.45, "lower_mark_eV": -3.7, "upper_mark_eV": -0.8}}, "shares_within_0.3_eV_of_the_valence_band_top_percent": {"S 3p": 66, "Ag 4d": 26, "Sr 4d": 3, "Y 4d": 2, "the rest": 3}, "shares_within_0.3_eV_of_the_conduction_band_bottom_percent": {"Y 4d": 56, "Sr 4d": 36, "S 3p": 3, "Ag 4d": 1, "the rest": 4}, "shares_of_the_highest_filled_state_percent": {"S 3p": 73, "Ag 4d": 24, "Sr 4d": 2, "the rest": 2}, "shares_of_the_lowest_empty_state_percent": {"Y 4d": 54, "Sr 4d": 39, "S 3p": 1, "Ag 4d": 1, "the rest": 4}}, "structure": {"cell": {"a": 7.058, "b": 4.121, "c": 7.118, "beta": 109.71}, "sites": [["Ag", "1a", 0, 0, 0], ["Sr", "1e", 0.5, 0.5, 0], ["Sr", "1g", 0.5, 0, 0.5], ["Y", "1f", 0, 0.5, 0.5], ["S", "2m", 0.2318, 0, 0.7334], ["S", "2n", 0.2303, 0.5, 0.2542]], "relaxed_in": "r²SCAN", "starting_structure": "a calculated one from the Alexandria database"}, "ground_state": {"method": "r²SCAN", "program": "our DFT code", "energy_above_hull_meV_per_atom": 80, "magnetic_order": "none"}, "notes_on_the_results": {"notes": ["Part of Y 4d lies far down, among the s bands, which pull its lower mark down to −12.1 eV, and can pull its centre too, which comes out at −3.90 eV, so neither is given as a value."]}, "run_times": {"this_property": ["Our DFT code, r²SCAN single point with density of states, 2 runs (8 atoms, 96 k-points, 1,134-point k-mesh for the density of states): 20 to 22 s each on 16 vCPUs (AMD EPYC).", "Of these, the runs added for the analysis of the shells (methods run: r²SCAN) used 5.3 vCPU-minutes.", "Of these, the runs added for the analysis of the band edges (methods run: r²SCAN) used 5.9 vCPU-minutes.", "A calculation may also rest on runs that weren't added for it."]}}